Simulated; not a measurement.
{"formula": "Gd3(BO3)S3", "space_group": "P-1", "property": "electronic permittivity and Born charges", "method": {"name": "HSE06 perturbation theory, with the ions held, on the structure from r²SCAN, in its magnetic order", "program": "dft", "known_error": "In our tests of HSE06 on 15 magnetic insulators, beside four in which it gave no value or didn't finish, the electronic permittivity was typically 6% from the measured one, and no crystal's mean error was much over 10%, except in two compounds of Eu, whose values were 20 and 51% too high."}, "notes": ["The indices and the reflectance, at normal incidence, hold well below the gap and above the vibrations, and the polarisability is by Clausius and Mossotti's relation. A single permittivity is a mean over directions, and the single index and the reflectance follow from the mean electronic permittivity. The principal indices are listed lowest first, and the birefringence is their spread.", "Tensors have x along a and y in the plane of a and b, and a Born tensor is that of the atom at its site's listed position, with a row for each direction of the field. An element's sites are numbered in the structure's order.", "The structure's stability wasn't tested in HSE06.", "The remaining notes are on the crystal's structure and ground state.", "The gap in r²SCAN is typically 20 to 30% too narrow, by our tests.", "r²SCAN can choose the wrong magnetic order, or give one to a crystal that really has none."], "caution": "Some of these results are doubtful; see the notes after them.", "values": {"electronic_permittivity": 5.21, "refractive_index": 2.28, "principal_refractive_indices": [2.248, 2.288, 2.31], "birefringence": 0.061, "reflectance_below_the_gap": 0.153, "electronic_polarisability_Å3_per_formula_unit": 23.6, "electronic_permittivity_tensor": [[5.25, 0.05, 0.04], [0.05, 5.3, -0.02], [0.04, -0.02, 5.07]], "born_charges_e": [{"site": "Gd1", "mean": 4.04, "tensor": [[4.09, 0, -0.07], [0, 3.85, 0.07], [-0.11, 0, 4.2]]}, {"site": "Gd2", "mean": 4.0, "tensor": [[4.07, -0.09, 0.17], [0.01, 4.28, 0.02], [0.19, 0.11, 3.66]]}, {"site": "Gd3", "mean": 3.76, "tensor": [[3.81, 0.1, 0.04], [0.01, 3.95, -0.12], [0.02, -0.25, 3.51]]}, {"site": "B", "mean": 2.37, "tensor": [[1.83, 0.6, 0.64], [0.72, 2.61, -0.88], [0.89, -0.59, 2.67]]}, {"site": "O1", "mean": -2.35, "tensor": [[-2.5, 0.22, -0.41], [0.22, -2.16, 0.82], [-0.51, 0.82, -2.4]]}, {"site": "O2", "mean": -2.36, "tensor": [[-1.85, -0.34, -0.01], [-0.47, -2.68, -0.03], [-0.02, 0.01, -2.54]]}, {"site": "O3", "mean": -2.26, "tensor": [[-1.86, -0.44, -0.32], [-0.49, -2.26, 0.14], [-0.49, -0.02, -2.67]]}, {"site": "S1", "mean": -2.39, "tensor": [[-2.8, -0.06, -0.09], [-0.09, -2.72, 0.09], [-0.04, -0.04, -1.64]]}, {"site": "S2", "mean": -2.36, "tensor": [[-1.85, -0.05, 0.06], [0.01, -2.22, -0.07], [0.12, -0.11, -3.01]]}, {"site": "S3", "mean": -2.46, "tensor": [[-2.93, 0.07, -0.01], [0.08, -2.64, -0.04], [-0.04, 0.07, -1.8]]}]}, "structure": {"cell": {"a": 3.983, "b": 7.609, "c": 11.186, "alpha": 91.25, "beta": 91.24, "gamma": 90.49}, "sites": [["Gd", "2i", 0.2262, 0.2379, 0.006], ["Gd", "2i", 0.2294, 0.6298, 0.6771], ["Gd", "2i", 0.2639, 0.1397, 0.6477], ["B", "2i", 0.3912, 0.5602, 0.1478], ["O", "2i", 0.2654, 0.6297, 0.0442], ["O", "2i", 0.2776, 0.4014, 0.1882], ["O", "2i", 0.3216, 0.3638, 0.802], ["S", "2i", 0.2367, 0.6264, 0.4176], ["S", "2i", 0.252, 0.9413, 0.8602], ["S", "2i", 0.2533, 0.1158, 0.395]], "relaxed_in": "r²SCAN", "starting_structure": "a measured one from the Crystallography Open Database"}, "ground_state": {"method": "r²SCAN", "program": "dft", "energy_above_hull_meV_per_atom": 0, "magnetic_order": "antiferromagnetic", "kind_of_order_is_decided_in_this_method": false}, "notes_on_the_results": {"notes": ["Those differ slightly, which adds to the error of any difference between the runs, and can by itself fail a check.", "The field's first k-mesh was too coarse, so HSE06's response is from a finer one.", "The remaining notes are on the crystal's structure and ground state.", "The magnetic order is undecided, since the lowest states are too close to rank with confidence.", "The gap depends on the order: in r²SCAN and on the same k-points, another state, with a net moment of 7.0 μB per formula unit, has a gap that is 0.21 eV narrower."]}, "run_times": {"this_property": ["HSE06 single point (20 atoms, 16 k-points, spin-polarised): 70 s on 16 vCPUs (AMD EPYC).", "HSE06 DFPT permittivity and Born charges with their ground state (20 atoms, 16 k-points, spin-polarised): 26 min on 32 vCPUs (AMD EPYC).", "PBEsol single point (20 atoms, 30 k-points, spin-polarised): 33 s on 4 vCPUs (AMD EPYC).", "PBEsol single point (20 atoms, 120 k-points, spin-polarised): 25 s on 16 vCPUs (AMD EPYC).", "PBEsol single point with band energies, 2 runs (20 atoms, 120 k-points, spin-polarised): 47 s (bands at 53 k-points) and 78 s (bands at 131 k-points) on 16 vCPUs (AMD EPYC).", "PBEsol DFPT permittivity and Born charges with their ground state (20 atoms, 16 k-points, spin-polarised): 2.6 min on 16 vCPUs (AMD EPYC).", "PBEsol DFPT permittivity and Born charges with their ground state (20 atoms, 64 k-points, further k-points of its own for the field's response, spin-polarised): 2.9 min on 16 vCPUs (AMD EPYC).", "HSE06 DFPT permittivity and Born charges with their ground state (20 atoms, 48 k-points, further k-points of its own for the field's response, spin-polarised): 34 min on 32 vCPUs (AMD EPYC).", "Together these used 35 vCPU-hours."]}}